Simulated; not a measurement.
{"formula": "BaMgCdBi2", "space_group": "P3m1", "property": "spin–orbit splittings at the band edges", "method": {"name": "r²SCAN with spin–orbit coupling", "program": "dft", "known_error": "In our tests on 11 semiconductors with no atom heavier than tellurium, r²SCAN's split-off energies were typically 5% under the measured ones (in Carrier and Wei, arXiv:cond-mat/0403409), while its gaps are usually too narrow, and its spin splittings have had only one test against measurement (Sakano et al., arXiv:1205.3005)."}, "notes": ["The bands, and so the gap, were made self-consistent with spin–orbit coupling, with no atom moved.", "The remaining notes are on the crystal's structure and ground state.", "Without spin–orbit coupling, the gap in r²SCAN+rVV10 of a compound of Pb, Bi or Po can be far wider than the real one, as it is in PbTe and Bi₂Te₃.", "With spin–orbit coupling a gap in r²SCAN+rVV10 is usually too narrow, so it needn't be nearer the real one than the gap without."], "values": {"r²SCAN_gap_without_the_coupling_eV": 0.13, "r²SCAN_gap_with_the_coupling_eV": 0.0}, "structure": {"cell": {"a": 4.873, "c": 8.225}, "sites": [["Ba", "1a", 0, 0, 0], ["Mg", "1b", "1/3", "2/3", 0.3793], ["Cd", "1c", "2/3", "1/3", 0.6262], ["Bi", "1b", "1/3", "2/3", 0.7408], ["Bi", "1c", "2/3", "1/3", 0.2625]], "relaxed_in": "r²SCAN+rVV10", "starting_structure": "a calculated one from the Open Quantum Materials Database"}, "ground_state": {"method": "r²SCAN+rVV10", "program": "dft", "energy_above_hull_meV_per_atom": 0, "magnetic_order": "none"}, "notes_on_the_results": {"notes": ["With the coupling any gap is under 0.05 eV in this functional, so there are no band edges to tell of."]}, "run_times": {"this_property": ["r²SCAN single point, 2 runs (5 atoms): 6 s (75 k-points) and 10 s (288 k-points) on 4 vCPUs (AMD EPYC).", "r²SCAN single point with band energies, 3 runs (5 atoms, 196 k-points): from 8 s (bands at 4 k-points) to 13 s (bands at 125 k-points) on 4 vCPUs (AMD EPYC), summing to 30 s.", "r²SCAN+SOC single point with band energies (5 atoms, 144 k-points, with a search for the band edges over many further k-points): 18 s on 16 vCPUs (AMD EPYC).", "Together these used 7.9 vCPU-minutes."]}}